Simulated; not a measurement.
{"formula": "CaLaCr2O6", "space_group": "Pmn2_1", "property": "band gap", "method": {"name": "HSE06, without phonons or spin–orbit coupling", "program": "dft", "known_error": "In our tests on 44 magnetic insulators of 3d metals, HSE06 missed the measured gap, mostly an edge of absorption, by 0.7 eV on average, and was usually too wide."}, "notes": ["Whether the gap is direct is judged in the zone of the magnetic cell, which is twice as large as the crystal's primitive cell and folds its bands.", "HSE06 can hold up moments and open a false gap in a compound that is really a metal, as many with one d electron or a mixed valence are.", "The remaining notes are on the crystal's structure and ground state.", "r²SCAN+U can choose the wrong magnetic order, or give one to a crystal that really has none."], "caution": "The crystal's structure or ground state is in some doubt; see the notes after the results.", "values": {"band_gap_eV": 1.65, "gap_type": "indirect", "least_direct_gap_eV": 1.68, "sizes_of_the_largest_moments_within_atomic_spheres_μB": {"Cr": 2.35}}, "structure": {"cell": {"a": 7.723, "b": 5.372, "c": 5.375}, "sites": [["Ca", "2a", 0, 0.2157, 0], ["La", "2a", 0, 0.7287, 0.4919], ["Cr", "4b", 0.2496, 0.2512, 0.4942], ["O", "2a", 0, 0.2602, 0.5642], ["O", "2a", 0, 0.764, 0.9352], ["O", "4b", 0.2132, 0.4653, 0.2083], ["O", "4b", 0.2189, 0.9705, 0.2732]], "relaxed_in": "r²SCAN+U (U = 1 eV on Cr)", "starting_structure": "a calculated one from the Materials Project"}, "ground_state": {"method": "r²SCAN+U", "program": "dft", "energy_above_hull_meV_per_atom": 23, "band_gap_eV": 0.28, "magnetic_order": "antiferromagnetic"}, "notes_on_the_results": {"notes": ["The remaining notes are on the crystal's structure and ground state.", "In its magnetic order, a distortion strains the crystal by up to 0.7% and shifts atoms by up to 0.03 Å, which is averaged out in the structure that is given."]}, "run_times": {"this_property": ["HSE06 single point with band energies, 3 runs (40 atoms, 3×3×3 k-mesh, spin-polarised): from 3.5 min (bands at 8 k-points) to 6.6 min (bands at 26 k-points) on 32 vCPUs (AMD EPYC), summing to 16 min."]}}